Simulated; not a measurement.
{"formula": "V4O5(AsO4)2", "space_group": "P1", "property": "Bader charges", "method": {"name": "r²SCAN, with Bader's analysis of the density", "program": "our DFT code", "known_error": "In our tests on over 100 crystals, our DFT code's and VASP's mean charges of an element differed by 0.01 e in the median, and by about 0.3 e at most, in perchlorates, where our DFT code's match a calculation with all the electrons."}, "notes": ["Sites are numbered by element in the order of the structure's list, and are given only where an element's atoms differ by 0.05 e or more.", "A Bader charge is not an oxidation state: in a salt it's usually smaller, and in an alloy it also counts how the atoms share the space.", "Our own script averages the atoms' charges, and gives any maximum of the density on a bond between two like atoms of a non-metal or metalloid to those atoms.", "The remaining notes are on the crystal's structure and ground state.", "r²SCAN can choose the wrong magnetic order, or give one to a crystal that really has none."], "caution": "The crystal's structure or ground state is in some doubt; see the notes after the results.", "structure": {"cell": {"a": 4.938, "b": 4.955, "c": 8.803, "alpha": 79.54, "beta": 89.58, "gamma": 80.66}, "sites": [["V", "1a", 0, 0, 0], ["V", "1a", 0.1971, 0.1664, 0.3865], ["V", "1a", 0.4942, 0.2846, 0.7416], ["V", "1a", 0.7703, 0.8267, 0.3251], ["As", "1a", 0.5175, 0.4963, 0.0959], ["As", "1a", 0.952, 0.7339, 0.685], ["O", "1a", 0.0302, 0.039, 0.2126], ["O", "1a", 0.1922, 0.619, 0.0416], ["O", "1a", 0.2384, 0.1371, 0.895], ["O", "1a", 0.2866, 0.6481, 0.7305], ["O", "1a", 0.3799, 0.2028, 0.5835], ["O", "1a", 0.4669, 0.8062, 0.4063], ["O", "1a", 0.5186, 0.266, 0.2646], ["O", "1a", 0.6775, 0.7675, 0.1193], ["O", "1a", 0.6867, 0.326, 0.9636], ["O", "1a", 0.7923, 0.9296, 0.8109], ["O", "1a", 0.8051, 0.4628, 0.6663], ["O", "1a", 0.9364, 0.9455, 0.5045], ["O", "1a", 0.9975, 0.4849, 0.3652]], "relaxed_in": "r²SCAN", "starting_structure": "a calculated one from the Materials Project"}, "values": {"mean_charges_e": {"V": 2.19, "As": 2.86, "O": -1.11}, "charges_of_unlike_sites_e": {"O1": -1.16, "O2": -1.18, "O3": -0.94, "O4": -1.15, "O5": -0.92, "O6": -0.93, "O7": -1.21, "O8": -1.22, "O9": -1.23, "O10": -1.21, "O11": -1.17, "O12": -1.21, "O13": -0.95}, "mean_basin_volumes_Å3": {"V": 7.2, "As": 7.5, "O": 12.7}}, "ground_state": {"method": "r²SCAN", "program": "our DFT code", "energy_above_hull_meV_per_atom": 22, "magnetic_order": "antiferromagnetic", "kind_of_order_is_decided_in_this_method": false}, "notes_on_the_results": {"notes": ["The remaining notes are on the crystal's structure and ground state.", "The magnetic order is undecided, since the lowest states are too close to rank with confidence.", "The gap depends on the order: in r²SCAN and on the same k-points, another state, with a net moment of 4.0 μB per formula unit, has a gap that is 0.09 eV narrower.", "Without a U, the gap in r²SCAN of a compound with moments on an open d shell can be several times too narrow."]}, "run_times": {"this_property": ["Our DFT code, r²SCAN single point with Bader charges (38 atoms, 128 k-points, spin-polarised): 1.9 min on 16 vCPUs (AMD EPYC)."]}}